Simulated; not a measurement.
{"formula": "Ta2Rh2GaSb", "space_group": "I-42d", "property": "refractive index and optical absorption", "method": {"name": "r²SCAN by independent particles, moved to HSE06's gap, without excitons, local fields, phonons or spin–orbit coupling", "program": "dft", "known_error": "In our tests on 54 crystals with direct gaps over 1.2 eV, it missed the refractive index measured below the gap by 3% on average, while Abbe numbers were about a quarter too high, and absorption near the edge was often only half the measured."}, "notes": ["If p, d or f levels of Sb form a band edge, spin–orbit coupling mixes them, which can brighten a weak or forbidden transition, though not one that parity forbids, and can shrink the spread between polarisations.", "The onsets share the error of HSE06's gap. In our tests on 13 compounds of Ru, Rh or Os without moments, to which it gave under 2.3 eV, HSE06's gap was always wider than the measured one, by 0.35 eV on average.", "The remaining notes are on the crystal's structure and ground state.", "In an intermetallic compound, boride, carbide or silicide of a transition metal, the gap in r²SCAN can be too wide as well as too narrow."], "caution": "Some of these results are doubtful; see the notes after them.", "structure": {"cell": {"a": 6.063, "c": 12.086}, "sites": [["Ta", "8c", 0, 0, 0.244], ["Rh", "8d", 0.2476, 0.25, 0.125], ["Ga", "4a", 0, 0, 0], ["Sb", "4b", 0, 0, 0.5]], "relaxed_in": "r²SCAN", "starting_structure": "a calculated one from the Open Quantum Materials Database"}, "values": {"refractive_index_at_long_wavelengths": 4.12, "electronic_permittivity": 17.0, "refractive_index_at_589_nm": 5.33, "refractive_index_at_589_nm_by_polarisation": {"across c": 5.25, "along c": 5.49}, "birefringence_at_long_wavelengths": 0.004, "birefringence_at_589_nm": 0.242, "abbe_number": null, "onset_of_direct_absorption_at_1_per_μm_eV": 1.67, "onset_above_band_gap_eV": 0.33, "onset_of_direct_absorption_at_10_per_μm_eV": 2.26, "direct_absorption_at_589_nm_per_μm": 5.1, "efficiency_of_an_ideal_solar_cell_0.5_μm_thick_by_direct_absorption_percent": 23.0}, "ground_state": {"method": "r²SCAN", "program": "dft", "energy_above_hull_meV_per_atom": 21, "magnetic_order": "none"}, "notes_on_the_results": {"notes": ["Every transition is moved up by 0.41 eV, which makes the least direct gap 1.34 eV, as in HSE06. That is also its band gap.", "The transition across r²SCAN's least direct gap, at Γ, is weak: its Kane energy 2|p|²/m is 0.27 eV, as a mean over polarisations (0.41 across c and 0.00 along c). That is summed over the 2 transitions within about 0.03 eV of the lowest. The first transition at that point whose mean Kane energy is 1 eV or more lies 0.96 eV higher.", "Direct absorption that is under 1 per μm, but can still matter in a thick piece, begins at the least direct gap of 1.34 eV.", "Some polarisation reaches 1 per μm at 1.65 eV, and at 1.84 eV all of them do, a spread of 0.19 eV. By axis, it is first reached at 1.65 eV across c and 1.84 eV along c.", "Up to 8 eV, the mean ε₂, smoothed, has peaks of 40 at 3.1 eV and 19 at 5.8 eV.", "Light of 589 nm lies above the direct gap, so the index there is the real part of a complex one, which we haven't tested and which can change fast with the wavelength. The mean index rises by 0.9537 from 656 to 486 nm, for an Abbe number of 4.6, which doesn't count, since the crystal absorbs at or near those wavelengths.", "Sunlight (AM1.5G) offers 35.1 mA/cm² above the band gap of 1.34 eV, of which a film 500 nm thick on a mirror, with no reflection at its front, absorbs 24.2. With only the radiative loss of a perfect absorber with that gap, a film's efficiency would be 23.0%.", "Spin–orbit coupling, which is left out, narrows the least direct gap by 0.08 eV, and may move the onsets by as much."]}, "run_times": {"this_property": ["HSE06 single point with band energies (12 atoms, 75 k-points, bands at 5 k-points): 94 s on 16 vCPUs (AMD EPYC).", "r²SCAN single point with independent-particle optics, 2 runs (12 atoms, 147 k-points): 34 s (1 k-point for the optics, 57 empty bands) and 9.6 min (85 empty bands) on 4 vCPUs (AMD EPYC).", "Together these used 66 vCPU-minutes."]}}